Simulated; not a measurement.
{"formula": "C26H26Cd2N4O10", "space_group": "P-1", "property": "orbital make-up of the electronic states", "method": {"name": "r²SCAN+rVV10, with Löwdin's projections of the states", "program": "our DFT code", "known_error": "In our tests on 61 crystals, our DFT code and VASP agreed within 0.05 eV on a centre and 1 point on a share nine times in ten, but another choice of orbitals often changes a share by 10 to 60% of itself, and typically moves a centre by 0.1 eV, or by 0.3 for an early metal's d and 0.7 for a metal's p."}, "notes": ["Our DFT code projects the states on free atoms' orbitals, made orthogonal by Löwdin's method, and our own script averages over energy, so counts and shares are approximate.", "A shell's centre is the mean energy of the middle 80% of its filled states, over all its element's atoms, and its marks are the means around their 10% and 90% points. Its count includes its share of the bonds, so a formally empty shell has one too.", "What a shell has below the lowest energy that is counted, as in the 2s bands of N, O and F, is left out, so its count can be short.", "In our tests against measurement (in arXiv:1505.05245 and arXiv:2007.11150), r²SCAN put the d states of Zn and Cd 1.6 to 3.2 eV too high.", "Energies are from the valence-band top, and states are counted down to −12 eV, or −17 for Cd 4d. A shell may have gaps between its marks, so its centre is a mean and needn't be a level. Weight in a distant band can pull a mark far out, and the centre too.", "The shares of the highest filled and the lowest empty state are means over any states that are degenerate with them. Those within 0.3 eV can differ, since a flatter band nearby can outweigh that state.", "The rest of the states lies in shells that aren't named, such as most elements' outer s, or in no orbital, as between the atoms. Most metals' empty p shells aren't projected on, so their neighbours' counts and shares take in part of that weight.", "The remaining notes are on the crystal's structure and ground state.", "The gap in r²SCAN+rVV10 is typically 20 to 30% too narrow, by our tests."], "values": {"filled_shells": {"N 2p": {"electrons_per_atom": 3.5, "centre_eV": -4.68, "lower_mark_eV": -10.0, "upper_mark_eV": -1.2}, "H 1s": {"electrons_per_atom": 0.6, "centre_eV": -5.75, "lower_mark_eV": -9.7, "upper_mark_eV": -2.9}, "Cd 4d": {"electrons_per_atom": 10.0, "centre_eV": -6.18, "lower_mark_eV": -7.0, "upper_mark_eV": -4.5}, "C 2p": {"electrons_per_atom": 2.7, "centre_eV": -4.79, "lower_mark_eV": -9.4, "upper_mark_eV": -0.8}, "O 2p": {"electrons_per_atom": 4.8, "centre_eV": -3.2, "lower_mark_eV": -7.2, "upper_mark_eV": -0.6}}, "shares_within_0.3_eV_of_the_valence_band_top_percent": {"C 2p": 89, "N 2p": 6, "O 2p": 3, "the rest": 1}, "shares_within_0.3_eV_of_the_conduction_band_bottom_percent": {"C 2p": 79, "O 2p": 16, "H 1s": 1, "the rest": 5}, "shares_of_the_highest_filled_state_percent": {"C 2p": 89, "N 2p": 5, "O 2p": 5, "the rest": 1}, "shares_of_the_lowest_empty_state_percent": {"C 2p": 77, "O 2p": 17, "H 1s": 1, "the rest": 5}}, "structure": {"cell": {"a": 8.297, "b": 9.079, "c": 10.054, "alpha": 70.39, "beta": 66.08, "gamma": 79.93}, "sites": [["N", "2i", 0.0456, 0.0111, 0.2219], ["N", "2i", 0.0869, 0.8155, 0.9172], ["H", "2i", 0.0659, 0.1561, 0.4814], ["H", "2i", 0.1272, 0.2463, 0.1197], ["H", "2i", 0.1213, 0.8629, 0.5493], ["H", "2i", 0.1067, 0.186, 0.7132], ["H", "2i", 0.1573, 0.5482, 0.5562], ["H", "2i", 0.2094, 0.8321, 0.2966], ["H", "2i", 0.2572, 0.0253, 0.2743], ["H", "2i", 0.2759, 0.9666, 0.8904], ["H", "2i", 0.4083, 0.901, 0.4535], ["H", "2i", 0.4769, 0.2063, 0.3404], ["H", "2i", 0.4806, 0.6689, 0.0632], ["H", "2i", 0.4952, 0.2224, 0.756], ["H", "2i", 0.4684, 0.3068, 0.1048], ["Cd", "2i", 0.176, 0.5874, 0.0474], ["C", "2i", 0.0408, 0.1605, 0.136], ["C", "2i", 0.0394, 0.923, 0.4829], ["C", "2i", 0.0867, 0.0639, 0.7744], ["C", "2i", 0.1522, 0.9447, 0.315], ["C", "2i", 0.1679, 0.9551, 0.8617], ["C", "2i", 0.2498, 0.459, 0.7997], ["C", "2i", 0.2462, 0.4548, 0.3067], ["C", "2i", 0.2543, 0.4514, 0.5532], ["C", "2i", 0.312, 0.3863, 0.4336], ["C", "2i", 0.3197, 0.3918, 0.6694], ["C", "2i", 0.4332, 0.2584, 0.4326], ["C", "2i", 0.4448, 0.2672, 0.6652], ["C", "2i", 0.4991, 0.1993, 0.548], ["O", "2i", 0.097, 0.5231, 0.8322], ["O", "2i", 0.1693, 0.5879, 0.2909], ["O", "2i", 0.273, 0.3756, 0.2155], ["O", "2i", 0.3458, 0.4505, 0.8734], ["O", "2i", 0.4341, 0.7177, 0.9828]], "relaxed_in": "r²SCAN+rVV10", "starting_structure": "a measured one from the Crystallography Open Database"}, "ground_state": {"method": "r²SCAN+rVV10", "program": "our DFT code", "energy_above_hull_meV_per_atom": 151, "magnetic_order": "none"}, "notes_on_the_results": {"notes": ["The remaining notes are on the crystal's structure and ground state.", "Its volume ends 6% smaller than in the measured structure from which it began. The calculation leaves out thermal and zero-point expansion."]}, "run_times": {"this_property": ["Our DFT code, r²SCAN+rVV10 single point with density of states (68 atoms, 36 k-points, 392-point k-mesh for the density of states): 3.6 min on 16 vCPUs (AMD EPYC)."]}}